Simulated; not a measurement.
{"subject": "A step of wet etching: the Si–C bond of SiF–CH₂ at a corner of the cage Si₄(CH₂)₆, whose other corners bear H, attacked in water by H₃O⁺ (hydrolysis), with 3 further water molecules", "context": "The cluster is a free molecule that stands for one site of SiC, with no lattice to hold it. The etchant is met in acid baths. Clusters and etchants are crossed systematically, so this needn't be a workable etch, and one step's rate isn't a film's etch rate.", "cluster_smiles": "F[Si:1]12C[SiH]3C[SiH](C[SiH](C3)[CH2:2]1)C2", "etchant_smiles": "[OH3+:3]", "numbered_atoms": "1 is the centre, 2 leaves it, and 3 or an atom like it attacks. Protons on N, O, S and halogens are free to move, so the names are of the starting forms.", "total_charge": 1, "method": {"search": "A learned potential (OrbMol-v2), with a correction for the solvent that we fitted to DFT, searched at random for the complexes, intermediates and saddles, with protons passing directly or by way of the other molecules. It kept only paths on which the named etchant breaks the named bond, though a water may bind the centre too, and which leave the cluster's other bonds whole. So an attack by another of the molecules, on another bond or on a capping group may be faster. Most of that search ran on a quicker network that we taught to copy the potential, which then refined the lowest. All structures are closed shells, so no path by way of radicals, or of the solid's own electrons and holes, was searched.", "structures_and_vibrations": "B3LYP-D4 in PySCF, in a C-PCM continuum of water with SMD's radii (but at least 2 Å for metals), then converged the lowest candidates, followed each saddle downhill to both its ends by relaxations in short steps, and gave the vibrations, by differences of its forces. Its basis is def2-SVP on H to F, and def2-TZVP on heavier atoms without the main groups' f functions, with diffuse functions on N, chalcogens and halogens. Every structure, vibration and energy here is from DFT or beyond. ", "energies": "Final energies are single points by PySCF, in the def2-TZVPD basis with density fitting, in SMD's continuum of water at 25 °C, with SMD18's radii for Br and I and at least 2 Å for each metal. Elements past Kr have def2's scalar-relativistic core potentials, and there is no other relativity, no spin–orbit coupling and no counterpoise correction. The second continuum is C-PCM, with 1.2 times the van der Waals radii (1.32 Å for H, and at least 2.4 Å for metals) and no surface tensions. The values in a vacuum are on the same structures. There most ions with two or more negative charges don't bind their last electrons, which only the basis holds in. CCSD(T) is a composite estimate of its basis limit in a vacuum, with ωB97M-V's solvation energy added: Hartree–Fock in quadruple zeta, MP2's correlation extrapolated from triple and quadruple zeta (both by PySCF), and Psi4's DLPNO-CCSD(T) less its local MP2 in triple zeta, with its normal cut-offs, but for a tight one on pairs and looser ones on triples. The bases are jun-cc-pV(n+d)Z for H, B to F and Al to Cl, cc-pwCVnZ for the d block, and aug-cc-pwCVnZ less its highest diffuse shell for the heavier p block, with core potentials from Cu on. The d block's outer cores and the heavier p block's d shells are correlated, and other cores are frozen. On 14 small reactions of ours, the local approximation was 0.014 eV (0.6% of their mean size) from canonical CCSD(T) on average, and at most 0.04 eV (3%), and bound every complex a little too weakly.", "charges_and_bond_orders": "Charges, Wiberg's bond orders (both in intrinsic atomic orbitals) and frontier levels are ωB97M-V's in SMD. Atoms are numbered by their lines in that point's own structure, and angles are in degrees.", "free_energies": "A free energy adds to each method's energy the zero-point and thermal terms of a rigid rotor and harmonic oscillator, with Grimme's free-rotor entropy for soft modes, at 1 mol/L. Each state is the lowest arrangement that was found for it, with no symmetry number or entropy of conformers, so values are for one bond. Changes of conformer and of hydrogen bonds, the moves of protons away from an intermediate's centre or within the reactants' and products' complexes, and a metal's uptake of water are all taken to be fast.", "barriers_and_rates": "The barrier is the largest rise in free energy along the path, from the separate reactants, their complex, or any intermediate that is reached before that rise's top. B3LYP-D4, with estimated thermal terms, judges which minima off the path are so reached. But where such a minimum seemed deep enough to raise the barrier, and its way in lay within about 30 kJ/mol of that top, ωB97M-V at 25 °C settles it for all methods. Every method's barrier is along the path that is lowest by ωB97M-V, which needn't be its own lowest. Rates are Eyring's, with no tunnelling or recrossing. The continuum is that of pure water at 25 °C at every temperature, which is a rough stand-in for a hot or concentrated bath, and its own entropy is counted in the energy. Bringing molecules together costs a gas's entropy here, so a barrier from the separate reactants probably grows too fast with temperature, by roughly 15 kJ/mol in 100 K, and these rates give no reliable activation energy."}, "known_errors": "These calculations missed their check against measurements, in every method. On 31 measured rates of molecules in water, ωB97M-V's barriers are 13 kJ/mol (17%) off on average, which is over a hundredfold in rate. It orders 49 of 53 clearly different pairs of molecules' rates rightly, but its differences are about as far off as the measured ones are large. Against 19 etch rates of Si, Ge and their compounds, each taken as one site's barrier, it's 27 kJ/mol (30%) off, and orders only 16 of 21 clear pairs rightly, so it doesn't predict selectivities. Its 22 activation energies are 30 kJ/mol (51%) too low on average. No molecule tested an oxidation, fluoride's attack on Si, or any bond of Si or Ge but Si–O, and nothing tested HfO₂, ZrO₂, a low-k film or any III–V compound but AlN. H₃O⁺ has to stay beside the bond, and one of its own few waters attacks, so its barrier is probably higher than in a bath. Water's own path also runs in such a bath, so a barrier above water's doesn't mean that this etchant slows the step. In our own tests, three new searches in place of the one, with an earlier and less thorough way of following them up, moved 102 barriers by 4 kJ/mol (6%) on average, 13 of them by over 10, and by at most 26. Converging and vibrating the structures again in a triple-zeta basis on every atom moved 21 smaller cases' barriers by 1.2 kJ/mol (1.4%) on average, and by at most 4. The forces leave out the grid's response. Adding it, on a finer grid, moved 34 structures' free energies by 0.3 kJ/mol on average (0.4% of a typical barrier), and by at most 3.", "separate_reactants": {"about": "The zero of every level is the cluster alone at 1 mol/L, and the etchant together with its waters at 1 mol/L, each in the continuum.", "cluster": {"centre": "Si2", "centre's_charge": 1.64, "centre's_neighbours": [{"atoms": "Si2–C10", "group": "CH₂(Si), which leaves", "length_ang": 1.858, "bond_order": 0.82, "charge": -1.11}, {"atoms": "Si2–F1", "group": "F", "length_ang": 1.646, "bond_order": 0.62, "charge": -0.59, "hydrogen_bonds_accepted": 0, "angle_from_the_leaving_atom": 109}, {"atoms": "Si2–C3", "group": "CH₂(Si)", "length_ang": 1.858, "bond_order": 0.82, "charge": -1.11, "angle_from_the_leaving_atom": 110}, {"atoms": "Si2–C11", "group": "CH₂(Si)", "length_ang": 1.858, "bond_order": 0.82, "charge": -1.11, "angle_from_the_leaving_atom": 110}], "highest_filled_eV": -9.759, "lowest_empty_eV": 0.797}, "etchant_with_its_waters": {"molecules": "H₃O⁺ + 3 H₂O", "highest_filled_eV": -12.24, "imaginary_modes_counted_as_real_per_cm": ["30i"]}}, "mechanism": "direct: no adduct of the new group was found to lie on the path", "lowest_path_found": [{"point": "the reactants' complex", "molecules": "Si₄C₆H₁₅F + H₃O⁺ + 3 H₂O", "free_energy_at_25_C_kJ_per_mol": {"ωB97M-V": 35.1, "PBE0-D3(BJ)": 30.9, "r²SCAN-D4": 33.7, "LC-ωPBE-D3(BJ)": 34.2, "ωB97M-V in C-PCM": 47.3}, "energy_without_thermal_terms_by_ωB97M-V_kJ_per_mol": -26.9, "centre": "Si2", "centre's_charge": 1.61, "centre's_neighbours": [{"atoms": "Si2–C10", "group": "CH₂(Si), which leaves", "length_ang": 1.855, "bond_order": 0.83, "charge": -1.1}, {"atoms": "Si2–F1", "group": "F", "length_ang": 1.657, "bond_order": 0.6, "charge": -0.57, "hydrogen_bonds_accepted": 1, "angle_from_the_leaving_atom": 109}, {"atoms": "Si2–C3", "group": "CH₂(Si)", "length_ang": 1.855, "bond_order": 0.84, "charge": -1.1, "angle_from_the_leaving_atom": 110}, {"atoms": "Si2–C11", "group": "CH₂(Si)", "length_ang": 1.855, "bond_order": 0.83, "charge": -1.1, "angle_from_the_leaving_atom": 110}]}, {"point": "saddle 1", "what": "Between the two ends of its descents, Si2–O13 forms, Si2–C10 breaks, H33 moves from O13 to O14, H35 moves from O13 to O12, H36 moves from O14 to O15 and H38 moves from O15 to C10.", "unstable_mode_per_cm": "114i", "that_mode_mostly_changes": ["Si2–O13", "Si2–C10", "O15–H38"], "free_energy_at_25_C_kJ_per_mol": {"ωB97M-V": 179.0, "PBE0-D3(BJ)": 187.9, "r²SCAN-D4": 180.3, "LC-ωPBE-D3(BJ)": 188.7, "ωB97M-V in C-PCM": 177.3}, "energy_without_thermal_terms_by_ωB97M-V_kJ_per_mol": 133.8, "centre": "Si2", "centre's_charge": 1.72, "centre's_neighbours": [{"atoms": "Si2–C10", "group": "CH₃(Si), which leaves", "length_ang": 2.183, "bond_order": 0.31, "charge": -0.99}, {"atoms": "Si2–F1", "group": "F", "length_ang": 1.601, "bond_order": 0.69, "charge": -0.54, "hydrogen_bonds_accepted": 0, "angle_from_the_leaving_atom": 97}, {"atoms": "Si2–C3", "group": "CH₂(Si)", "length_ang": 1.821, "bond_order": 0.9, "charge": -1.11, "angle_from_the_leaving_atom": 102}, {"atoms": "Si2–C11", "group": "CH₂(Si)", "length_ang": 1.82, "bond_order": 0.9, "charge": -1.1, "angle_from_the_leaving_atom": 106}, {"atoms": "Si2–O13", "group": "OH₂", "length_ang": 3.147, "bond_order": 0.03, "charge": -0.78, "hydrogen_bonds_accepted": 1, "angle_from_the_leaving_atom": 157}], "other_changing_bonds": [{"atoms": "C10–H38", "length_ang": 1.132, "bond_order": 0.78}, {"atoms": "O15–H38", "length_ang": 2.106, "bond_order": 0}]}, {"point": "the products' complex", "molecules": "Si₄C₆H₁₇OF + H₃O⁺ + 2 H₂O", "energy_without_thermal_terms_by_ωB97M-V_kJ_per_mol": -92.8, "centre": "Si2", "centre's_charge": 1.78, "centre's_neighbours": [{"atoms": "Si2–C10", "group": "CH₃(Si), which leaves", "length_ang": 5.538, "bond_order": 0, "charge": -0.88}, {"atoms": "Si2–F1", "group": "F", "length_ang": 1.635, "bond_order": 0.62, "charge": -0.59, "hydrogen_bonds_accepted": 0}, {"atoms": "Si2–C3", "group": "CH₂(Si)", "length_ang": 1.841, "bond_order": 0.83, "charge": -1.13}, {"atoms": "Si2–C11", "group": "CH₂(Si)", "length_ang": 1.843, "bond_order": 0.82, "charge": -1.13}, {"atoms": "Si2–O14", "group": "OH", "length_ang": 1.656, "bond_order": 0.73, "charge": -0.85, "hydrogen_bonds_accepted": 1}]}], "barrier": {"range_over_the_methods_kJ_per_mol": 11.4, "that_range_as_percent_of_ωB97M-V's_barrier": 6, "by_ωB97M-V_it_runs": "from the separate reactants to saddle 1", "its_parts_by_ωB97M-V_kJ_per_mol": {"energy_in_a_vacuum": 68.2, "the_continuum": 65.6, "zero_point_energy": -2.0, "thermal_enthalpy": 5.6, "minus_T_times_entropy": 41.5}, "the_same_rise_by_the_structures'_B3LYP-D4_kJ_per_mol": 193.9}, "rates": [{"celsius": 25, "barrier_by_ωB97M-V_kJ_per_mol": 179.0, "log10_of_the_rate_per_second_with_1_mol_per_L_of_etchant": {"ωB97M-V": -18.6, "PBE0-D3(BJ)": -20.1, "r²SCAN-D4": -18.8, "LC-ωPBE-D3(BJ)": -20.3, "ωB97M-V in C-PCM": -18.3}, "log10_of_the_dilute_rate_constant_from_the_separate_reactants_by_ωB97M-V_L_per_mol_s": -18.6}, {"celsius": 80, "barrier_by_ωB97M-V_kJ_per_mol": 187.2, "log10_of_the_rate_per_second_with_1_mol_per_L_of_etchant": {"ωB97M-V": -14.8, "PBE0-D3(BJ)": -16.1, "r²SCAN-D4": -15.0, "LC-ωPBE-D3(BJ)": -16.3, "ωB97M-V in C-PCM": -14.6}}, {"celsius": 160, "barrier_by_ωB97M-V_kJ_per_mol": 198.9, "log10_of_the_rate_per_second_with_1_mol_per_L_of_etchant": {"ωB97M-V": -11.0, "PBE0-D3(BJ)": -12.1, "r²SCAN-D4": -11.2, "LC-ωPBE-D3(BJ)": -12.2, "ωB97M-V in C-PCM": -10.8}}], "another_path": {"mechanism": "direct: no adduct of the new group was found to lie on the path", "points": ["the reactants' complex", {"point": "saddle 2", "what": "Between the two ends of its descents, H32 moves from O15 to O12 and H33 moves from O12 to C10.", "unstable_mode_per_cm": "230i", "that_mode_mostly_changes": ["O12–H33", "C10–H33"], "free_energy_at_25_C_kJ_per_mol": {"ωB97M-V": 175.5, "PBE0-D3(BJ)": 169.3, "r²SCAN-D4": 164.5, "LC-ωPBE-D3(BJ)": 176.1, "ωB97M-V in C-PCM": 177.1}, "energy_without_thermal_terms_by_ωB97M-V_kJ_per_mol": 119.2, "centre": "Si2", "centre's_charge": 1.68, "centre's_neighbours": [{"atoms": "Si2–C10", "group": "CH₃(Si), which leaves", "length_ang": 1.938, "bond_order": 0.6, "charge": -1.09}, {"atoms": "Si2–F1", "group": "F", "length_ang": 1.627, "bond_order": 0.64, "charge": -0.57, "hydrogen_bonds_accepted": 0, "angle_from_the_leaving_atom": 103}, {"atoms": "Si2–C3", "group": "CH₂(Si)", "length_ang": 1.837, "bond_order": 0.85, "charge": -1.11, "angle_from_the_leaving_atom": 110}, {"atoms": "Si2–C11", "group": "CH₂(Si)", "length_ang": 1.839, "bond_order": 0.86, "charge": -1.11, "angle_from_the_leaving_atom": 110}], "other_changing_bonds": [{"atoms": "C10–H33", "length_ang": 1.224, "bond_order": 0.55}, {"atoms": "O12–H33", "length_ang": 1.532, "bond_order": 0.19}]}, {"point": "intermediate 1", "what": "an intermediate with the bond whole", "molecules": "Si₄C₆H₁₆F⁺ + 4 H₂O", "free_energy_at_25_C_kJ_per_mol": {"ωB97M-V": 164.8, "PBE0-D3(BJ)": 167.6, "r²SCAN-D4": 165.4, "LC-ωPBE-D3(BJ)": 171.6, "ωB97M-V in C-PCM": 166.8}, "energy_without_thermal_terms_by_ωB97M-V_kJ_per_mol": 111.8, "centre": "Si2", "centre's_charge": 1.64, "centre's_neighbours": [{"atoms": "Si2–C10", "group": "CH₃(Si), which leaves", "length_ang": 1.898, "bond_order": 0.75, "charge": -0.97}, {"atoms": "Si2–F1", "group": "F", "length_ang": 1.632, "bond_order": 0.64, "charge": -0.57, "hydrogen_bonds_accepted": 0, "angle_from_the_leaving_atom": 104}, {"atoms": "Si2–C3", "group": "CH₂(Si)", "length_ang": 1.845, "bond_order": 0.84, "charge": -1.11, "angle_from_the_leaving_atom": 111}, {"atoms": "Si2–C11", "group": "CH₂(Si)", "length_ang": 1.844, "bond_order": 0.85, "charge": -1.11, "angle_from_the_leaving_atom": 110}]}, {"point": "held point 1", "what": "No lower saddle was found for this part, in which Si2–O12 forms, Si2–C10 breaks, H34 moves from O14 to O13 and H37 moves from O12 to O14. In its place this is the structure relaxed with Si2–O12 held apart, from which DFT falls to the bonded side when it's let go.", "force_left_on_that_bond_eV_per_ang": 0.09, "free_energy_at_25_C_kJ_per_mol": {"ωB97M-V": 190.2, "PBE0-D3(BJ)": 195.3, "r²SCAN-D4": 189.9, "LC-ωPBE-D3(BJ)": 202.0, "ωB97M-V in C-PCM": 194.4}, "energy_without_thermal_terms_by_ωB97M-V_kJ_per_mol": 133.4, "centre": "Si2", "centre's_charge": 1.77, "centre's_neighbours": [{"atoms": "Si2–C10", "group": "CH₃(Si), which leaves", "length_ang": 2.502, "bond_order": 0.17, "charge": -0.9}, {"atoms": "Si2–F1", "group": "F", "length_ang": 1.591, "bond_order": 0.72, "charge": -0.53, "hydrogen_bonds_accepted": 0, "angle_from_the_leaving_atom": 96}, {"atoms": "Si2–C3", "group": "CH₂(Si)", "length_ang": 1.803, "bond_order": 0.94, "charge": -1.11, "angle_from_the_leaving_atom": 96}, {"atoms": "Si2–C11", "group": "CH₂(Si)", "length_ang": 1.807, "bond_order": 0.93, "charge": -1.11, "angle_from_the_leaving_atom": 102}, {"atoms": "Si2–O12", "group": "OH₂", "length_ang": 3.767, "bond_order": 0, "charge": -0.79, "hydrogen_bonds_accepted": 1, "angle_from_the_leaving_atom": 168}]}, "the products' complex"], "barrier_at_25_C_kJ_per_mol": {"ωB97M-V": 190.2, "PBE0-D3(BJ)": 195.3, "r²SCAN-D4": 189.9, "LC-ωPBE-D3(BJ)": 202.0, "ωB97M-V in C-PCM": 194.4}}, "net_reaction": {"about": "That bond's reaction with the neutral reagent, between separate molecules in the continuum with no explicit water, each at 1 mol/L but for water, which is pure. Against eight measured equilibria, ωB97M-V's net reactions are 28 kJ/mol (109%) too favourable for the four in which HF replaces a borate's OH, and 6 (47%) off on average for the rest.", "smiles": "F[Si]12C[SiH]3C[SiH](C[SiH](C3)C1)C2 + O >> C[SiH]1C[SiH]2C[SiH](C1)C[Si](O)(F)C2", "free_energy_at_25_C_kJ_per_mol": {"ωB97M-V": -57.8, "PBE0-D3(BJ)": -53.9, "r²SCAN-D4": -65.1, "LC-ωPBE-D3(BJ)": -49.6, "CCSD(T)": -57.5, "ωB97M-V in C-PCM": -60.0}, "energy_without_thermal_terms_by_ωB97M-V_kJ_per_mol": -84.1}, "other_saddles_or_held_points": {"about": "These are the structures' own B3LYP-D4 energies, with no thermal terms, above the reactants' complex. None is on the paths above.", "list": [{"between": ["the reactants' complex", "a side reaction's product"], "is_a_saddle": true, "energy_kJ_per_mol": 147.6, "changing_bonds_ang": ["Si–C 1.97", "C–H 1.22", "O–H 1.54"]}, {"between": ["intermediate 1", "an intermediate with the bond broken and nothing in its place"], "is_a_saddle": false, "energy_kJ_per_mol": 184.3, "changing_bonds_ang": ["Si–C 3.87"]}]}, "starts_in_the_search": 8872, "series": ["SiR with three bridges to the cage Si₄(CH₂)₆, in which what changes is the group R on the centre", "SiF–CH₂ at a corner of the cage Si₄(CH₂)₆, whose other corners bear H with each etchant"], "structures_ang": {"the separate cluster": ["F -3.468 0.447 -0.108", "Si -1.836 0.236 -0.058", "C -1.238 0.549 1.673", "Si 0.632 0.317 1.767", "C 1.438 1.512 0.562", "Si 0.841 1.219 -1.195", "C 1.242 -0.551 -1.679", "Si 0.433 -1.781 -0.512", "C 1.037 -1.439 1.234", "C -1.433 -1.506 -0.560", "C -1.033 1.433 -1.230", "H -1.727 -0.148 2.376", "H -1.493 1.578 1.983", "H 1.106 0.569 3.158", "H 1.208 2.550 0.862", "H 2.535 1.391 0.603", "H 1.480 2.182 -2.137", "H 0.897 -0.739 -2.712", "H 2.337 -0.697 -1.665", "H 0.751 -3.181 -0.916", "H 0.570 -2.155 1.934", "H 2.130 -1.595 1.282", "H -1.803 -1.703 -1.581", "H -1.923 -2.222 0.123", "H -1.286 2.470 -0.946", "H -1.399 1.264 -2.257"], "the reactants' complex": ["F 1.908 0.986 -1.246", "Si 1.084 -0.200 -0.431", "C 2.262 -1.579 -0.042", "Si 1.356 -2.955 0.879", "C -0.050 -3.563 -0.209", "Si -1.248 -2.176 -0.623", "C -1.927 -1.476 0.983", "Si -0.552 -0.823 2.084", "C 0.634 -2.232 2.455", "C 0.390 0.511 1.135", "C -0.291 -0.813 -1.513", "O 0.605 2.619 -3.085", "O -0.659 3.765 -1.173", "O -2.586 2.234 -0.413", "O 1.068 3.991 0.729", "H 3.092 -1.207 0.584", "H 2.693 -1.986 -0.973", "H 2.303 -4.065 1.190", "H -0.593 -4.372 0.311", "H 0.361 -3.987 -1.141", "H -2.352 -2.670 -1.495", "H -2.478 -2.267 1.521", "H -2.647 -0.667 0.765", "H -1.107 -0.248 3.343", "H 1.451 -1.868 3.103", "H 0.100 -3.023 3.011", "H 1.202 0.903 1.774", "H -0.298 1.342 0.905", "H -0.978 0.014 -1.766", "H 0.117 -1.214 -2.458", "H 1.214 2.021 -2.611", "H 1.173 3.225 -3.587", "H -0.159 3.329 -1.959", "H 0.001 3.855 -0.398", "H -1.417 3.142 -0.886", "H -2.308 1.306 -0.351", "H -3.330 2.233 -1.038", "H 1.084 3.195 1.285", "H 0.883 4.723 1.341"], "saddle 1": ["F 1.852 -0.857 -0.551", "Si 0.394 -0.372 -0.101", "C -0.826 -1.724 -0.148", "Si -2.465 -1.301 0.705", "C -3.075 0.333 0.018", "Si -1.842 1.719 0.289", "C -1.463 1.870 2.118", "Si -0.876 0.261 2.855", "C -2.105 -1.104 2.531", "C 0.807 -0.215 2.037", "C -0.231 1.262 -0.602", "O 2.185 -2.827 -3.215", "O 1.030 -0.319 -3.183", "O 2.755 1.657 -2.265", "O 2.835 1.765 0.524", "H -0.400 -2.655 0.261", "H -1.024 -1.885 -1.225", "H -3.426 -2.404 0.449", "H -4.028 0.595 0.511", "H -3.281 0.229 -1.062", "H -2.327 3.006 -0.274", "H -0.703 2.655 2.278", "H -2.377 2.179 2.655", "H -0.569 0.388 4.300", "H -3.040 -0.858 3.066", "H -1.725 -2.053 2.946", "H 1.535 0.035 2.838", "H 1.037 -1.289 1.917", "H -0.447 1.185 -1.682", "H 0.516 2.055 -0.458", "H 2.917 -2.870 -2.581", "H 2.573 -3.115 -4.056", "H 2.173 0.944 -2.627", "H 0.629 -0.154 -4.049", "H 1.458 -1.205 -3.257", "H 2.876 1.711 -0.461", "H 3.613 1.522 -2.695", "H 1.389 0.485 1.364", "H 3.658 1.353 0.828"], "saddle 2": ["F -1.327 -2.354 1.365", "Si -0.123 -1.684 0.500", "C 1.178 -0.965 1.580", "Si 2.526 -0.155 0.537", "C 3.219 -1.438 -0.645", "Si 1.894 -2.171 -1.755", "C 1.058 -0.788 -2.708", "Si 0.380 0.536 -1.590", "C 1.697 1.204 -0.462", "C -1.025 -0.274 -0.477", "C 0.548 -2.928 -0.676", "O -2.173 2.228 -0.466", "O -2.016 0.574 2.353", "O -0.889 3.030 1.911", "O -4.241 1.322 0.960", "H 1.622 -1.779 2.180", "H 0.747 -0.223 2.273", "H 3.584 0.406 1.418", "H 4.001 -0.973 -1.270", "H 3.699 -2.247 -0.066", "H 2.459 -3.195 -2.674", "H 1.783 -0.292 -3.379", "H 0.251 -1.197 -3.339", "H -0.301 1.593 -2.371", "H 2.448 1.710 -1.095", "H 1.269 1.963 0.214", "H -1.426 -0.009 0.548", "H -1.797 -0.810 -1.052", "H 0.964 -3.760 -0.080", "H -0.256 -3.333 -1.314", "H -2.376 2.614 -1.333", "H -3.045 2.006 -0.030", "H -1.481 0.862 -0.518", "H -1.527 1.433 2.373", "H -1.825 0.129 3.191", "H 0.078 3.060 1.851", "H -1.200 2.945 0.985", "H -3.588 0.993 1.623", "H -4.790 1.965 1.435"], "intermediate 1": ["F -0.328 -1.712 2.524", "Si 0.186 -1.415 1.004", "C 1.562 -0.186 1.033", "Si 2.217 0.176 -0.692", "C 2.688 -1.438 -1.521", "Si 1.253 -2.642 -1.586", "C -0.175 -1.818 -2.514", "Si -0.628 -0.137 -1.927", "C 0.822 0.962 -1.697", "C -1.342 -0.688 0.143", "C 0.674 -2.986 0.171", "O -1.902 2.364 -0.148", "O 0.144 3.328 1.374", "O -3.192 1.435 2.087", "O -0.805 1.766 3.423", "H 2.386 -0.596 1.644", "H 1.224 0.751 1.506", "H 3.359 1.124 -0.627", "H 3.048 -1.233 -2.545", "H 3.522 -1.902 -0.965", "H 1.615 -3.904 -2.280", "H 0.150 -1.651 -3.561", "H -1.060 -2.475 -2.546", "H -1.875 0.434 -2.460", "H 1.202 1.146 -2.722", "H 0.521 1.932 -1.273", "H -2.019 -0.400 0.975", "H -1.979 -1.387 -0.423", "H 1.498 -3.460 0.733", "H -0.177 -3.689 0.150", "H -1.128 2.792 0.298", "H -2.199 2.987 -0.828", "H -1.370 0.388 -0.207", "H 1.029 3.056 1.086", "H -0.071 2.743 2.143", "H -2.885 1.840 1.240", "H -3.887 2.022 2.419", "H -0.392 0.900 3.558", "H -1.685 1.575 3.013"], "held point 1": ["F 2.504 1.267 1.011", "Si 1.217 0.828 0.184", "C -0.319 0.642 1.110", "Si -1.884 0.508 0.024", "C -1.523 -0.718 -1.347", "Si -0.092 -0.183 -2.432", "C -0.425 1.527 -3.114", "Si -0.852 2.804 -1.813", "C -2.239 2.183 -0.723", "C 0.693 3.097 -0.732", "C 1.469 -0.131 -1.327", "O 2.633 -2.224 1.878", "O -1.201 -2.529 2.420", "O 0.889 -1.445 3.852", "O 0.575 -3.462 0.552", "H -0.424 1.415 1.887", "H -0.201 -0.334 1.621", "H -2.984 0.051 0.908", "H -1.315 -1.712 -0.917", "H -2.426 -0.813 -1.976", "H 0.184 -1.160 -3.515", "H -1.277 1.450 -3.814", "H 0.446 1.873 -3.699", "H -1.195 4.111 -2.428", "H -3.157 2.105 -1.333", "H -2.435 2.919 0.076", "H 0.504 3.201 0.349", "H 1.181 4.051 -1.007", "H 1.666 -1.167 -0.985", "H 2.352 0.214 -1.888", "H 3.321 -2.810 2.225", "H -1.643 -3.289 2.828", "H 0.479 -3.073 -0.330", "H 0.082 -1.844 3.439", "H 1.569 2.446 -0.987", "H 0.993 -1.902 4.700", "H 2.099 -1.947 2.664", "H -0.642 -2.911 1.698", "H 1.379 -3.036 0.941"]}, "run_times": ["search by a learned potential (OrbMol-v2) plus a model of solvation (39 atoms): 1,677 s on 32 vCPUs (Intel Xeon).", "convergence of saddles, with the descents to their ends, by B3LYP-D4 in C-PCM water, in PySCF, 5 runs (39 atoms): 1,221 to 4,713 s each on 16 vCPUs (AMD EPYC).", "relaxation of the lowest candidates by B3LYP-D4 in C-PCM water, in PySCF, 3 runs (39 atoms): 1,190 to 1,484 s each on 16 vCPUs (AMD EPYC, Intel Xeon).", "vibrations by B3LYP-D4 in C-PCM water, in PySCF, 7 runs (29 to 39 atoms): 605 to 1,849 s each on 32 vCPUs (AMD EPYC, Intel Xeon).", "def2-TZVPD single points in PySCF, in four functionals in SMD water, and in ωB97M-V also in C-PCM and a vacuum, 7 runs (29 to 39 atoms): 655 to 1,394 s each on 8 vCPUs (AMD EPYC, Intel Xeon).", "search by a learned potential (OrbMol-v2) plus a model of solvation, 3 runs (13 to 29 atoms): 31 to 310 s each on 16 vCPUs (AMD EPYC).", "relaxation of the lowest candidates by B3LYP-D4 in C-PCM water, in PySCF, 2 runs (26 to 29 atoms): 54 to 300 s each on 8 vCPUs (AMD EPYC).", "vibrations by B3LYP-D4 in C-PCM water, in PySCF (26 atoms): 892 s on 16 vCPUs (Intel Xeon).", "relaxation of the lowest candidates by B3LYP-D4 in C-PCM water, in PySCF, 2 runs (3 to 13 atoms): 17 to 107 s each on 4 vCPUs (AMD EPYC).", "vibrations by B3LYP-D4 in C-PCM water, in PySCF, 2 runs (3 to 13 atoms): 7 to 149 s each on 4 vCPUs (AMD EPYC, Intel Xeon).", "search by a learned potential (OrbMol-v2) plus a model of solvation (3 atoms): 10 s on 4 vCPUs (AMD EPYC).", "def2-TZVPD single points in PySCF, in four functionals in SMD water, and in ωB97M-V also in C-PCM and a vacuum, 3 runs (3 to 26 atoms): 18 to 842 s each on 4 vCPUs (AMD EPYC)."]}